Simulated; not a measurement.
{"formula": "RbAcTiSe4", "space_group": "P2_1/m", "property": "Bader charges", "method": {"name": "r²SCAN+rVV10, with Bader's analysis of the density", "program": "our DFT code", "known_error": "In our tests on over 100 crystals, our DFT code's and VASP's mean charges of an element differed by 0.01 e in the median, and by about 0.3 e at most, in perchlorates, where our DFT code's match a calculation with all the electrons."}, "notes": ["A Bader charge is not an oxidation state: in a salt it's usually smaller, and in an alloy it also counts how the atoms share the space.", "Our own script averages the atoms' charges, and gives any maximum of the density on a bond between two like atoms of a non-metal or metalloid to those atoms.", "The values leave out spin–orbit coupling.", "The remaining notes are on the crystal's structure and ground state.", "The gap in r²SCAN+rVV10 is typically 20 to 30% too narrow, by our tests."], "structure": {"cell": {"a": 7.167, "b": 7.019, "c": 9.36, "beta": 108.32}, "sites": [["Rb", "2e", 0.2214, 0.25, 0.4325], ["Ac", "2e", 0.2686, 0.25, 0.9489], ["Ti", "2e", 0.7082, 0.25, 0.8092], ["Se", "2e", 0.8986, 0.25, 0.0676], ["Se", "2e", 0.9104, 0.25, 0.6531], ["Se", "4f", 0.485, 0.5095, 0.769]], "relaxed_in": "r²SCAN+rVV10", "starting_structure": "a calculated one from the Alexandria database"}, "values": {"mean_charges_e": {"Rb": 0.83, "Ac": 2.02, "Ti": 1.65, "Se": -1.12}, "mean_basin_volumes_Å3": {"Rb": 29.1, "Ac": 25.8, "Ti": 10.7, "Se": 39.4}}, "ground_state": {"method": "r²SCAN+rVV10", "program": "our DFT code", "energy_above_hull_meV_per_atom": 2, "magnetic_order": "none"}, "run_times": {"this_property": ["Our DFT code, r²SCAN+rVV10 single point with Bader charges (14 atoms, 90 k-points): 33 s on 16 vCPUs (Intel Xeon)."]}}